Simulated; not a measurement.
{"material": "amorphous Al₅₉Zr₄₁ oxide", "nominal_atomic_percent": {"Al": 21.81, "O": 63.03, "Zr": 15.16}, "how_its_cells_were_made": "The learned potential PET-MAD-S 1.6 cooled 6 melts of about 100 atoms (starting temperature 3400 to 4000 K) at 74 to 89 K/ps, with its pressure corrected to DFT's, to 45% of their starting temperature, and then to 300 K in a few ps. VASP, in r²SCAN+rVV10 without spin, then relaxed each glass's atoms and volume at 0 K. Springs kept the hot anions from pairing. So fast a quench leaves more disorder than a real glass has, and the composition may really crystallise or unmix.", "cell": "Number 3 of 6. One cell's values scatter about the glass's.", "atoms_in_the_cell": {"Al": 22, "O": 65, "Zr": 16}, "structure": {"method": "A learned potential's quench, last relaxed in r²SCAN+rVV10 by our DFT code.", "cubic_cell_side_angstrom": 10.522, "positions_angstrom": {"Al": [[1.84, 8.86, 2.16], [0.26, 1.06, 1.58], [9.48, 3.65, 9.46], [5.01, 8.87, 7.75], [4.43, 8.03, 2.37], [2.02, 1.92, 10.29], [1.03, 2.66, 4.14], [1.42, 3.09, 7.37], [8.85, 3.89, 6.69], [3.97, 5.71, 7.71], [6.63, 4.13, 9.22], [7.32, 9.05, 9.29], [2.13, 8.61, 8.52], [8.5, 9.54, 0.99], [0.37, 5.98, 3.48], [3.69, 5.24, 1.77], [10.08, 0.52, 8.94], [0.81, 3.83, 1.71], [10.0, 8.64, 3.37], [1.24, 6.39, 6.62], [5.04, 6.78, 10.06], [6.9, 6.27, 7.8]], "O": [[6.42, 9.88, 8.05], [0.56, 10.03, 2.48], [0.7, 7.55, 2.53], [8.01, 2.4, 6.28], [10.26, 3.84, 7.82], [1.35, 7.36, 9.55], [3.19, 9.11, 1.05], [1.59, 6.35, 4.92], [2.09, 5.1, 1.05], [9.05, 0.06, 7.35], [9.87, 5.7, 9.77], [3.81, 5.67, 3.47], [5.6, 9.24, 2.0], [7.78, 4.65, 7.93], [9.0, 0.72, 1.38], [8.0, 3.93, 0.05], [7.22, 2.68, 2.54], [2.46, 7.64, 7.04], [4.54, 9.24, 6.07], [1.21, 3.6, 5.65], [8.94, 1.91, 9.43], [10.06, 9.1, 5.09], [7.29, 9.02, 5.58], [7.04, 5.71, 2.63], [8.36, 9.08, 2.73], [5.09, 4.33, 8.09], [2.14, 5.13, 7.49], [0.61, 9.38, 8.15], [5.26, 7.07, 7.81], [0.78, 1.43, 7.73], [3.67, 9.34, 8.79], [5.37, 7.67, 3.99], [3.03, 8.49, 3.41], [9.16, 9.57, 9.73], [0.38, 3.56, 10.5], [3.57, 6.01, 9.43], [8.53, 7.7, 0.47], [5.72, 8.38, 9.93], [5.51, 1.24, 1.24], [4.53, 3.77, 1.54], [9.98, 5.17, 2.06], [5.04, 0.58, 3.96], [10.3, 2.53, 2.72], [9.04, 4.22, 4.95], [2.38, 3.23, 9.07], [10.18, 6.86, 7.14], [1.81, 2.19, 1.51], [6.51, 5.83, 9.77], [2.91, 2.31, 4.09], [5.3, 1.3, 6.88], [3.16, 2.58, 6.7], [7.96, 7.68, 8.17], [4.54, 6.69, 1.24], [3.63, 1.19, 9.88], [4.16, 5.84, 5.9], [7.58, 0.72, 4.47], [7.04, 10.26, 0.11], [0.72, 0.7, 10.35], [2.22, 10.22, 5.58], [7.13, 6.24, 5.95], [10.41, 1.48, 4.9], [5.23, 3.76, 4.48], [6.19, 2.45, 9.44], [1.42, 4.36, 3.38], [9.44, 6.91, 4.14]], "Zr": [[9.89, 7.66, 9.16], [5.98, 5.66, 4.3], [7.3, 0.54, 6.55], [7.46, 1.82, 0.55], [4.76, 10.11, 0.21], [8.61, 2.46, 4.11], [5.13, 2.43, 2.81], [3.49, 7.77, 5.2], [8.73, 7.64, 5.85], [3.03, 4.34, 4.9], [0.37, 0.05, 6.25], [4.39, 2.4, 8.38], [1.55, 5.22, 9.67], [3.78, 0.9, 5.51], [6.57, 9.61, 3.75], [8.33, 5.75, 1.11]]}}, "density": {"method": "The volume that VASP's r²SCAN+rVV10 gave after the learned potential's quench.", "known_error": "It was 4% from the measured density (root mean square) in 45 oxide glasses and dense films.", "g_per_cm3": 4.41}, "thermal_conductivity": {"method": "Calculated by the harmonic theory of Allen and Feldman, in r²SCAN+rVV10 without spin, by our plane-wave PAW DFT code. That relaxed the cell's atoms again at its volume, to 0.003 eV/Å, and found its force constants by perturbation theory, at 500 eV and Γ. They were interpolated to 4×4×4 wavevectors, with the long-ranged forces of the Born charges. A mode's diffusivity sums its couplings to the others by the heat flux, and we gave that sum's delta function a Gaussian's standard deviation of 1.3 meV, which is four spacings of the lower half of the modes. The modes have Bose–Einstein statistics, and the structure is frozen at every temperature. Anharmonicity, the long free paths of sound waves, any electrons' heat and a film's interfaces are left out.", "known_error": "It usually reads low, and it failed its check on films. For about 55 bulk oxide glasses at room temperature, it gave a median 0.8 of the measured value, and 0.65 to 1.1 for eight in ten. About a quarter of those were measured as diffusivities, which we multiplied by our own heat capacities. For 19 oxide and nitride films the median was 0.8 too, but that range was 0.5 to 1.6, and it predicted the changes between one laboratory's films no better than assuming none. In–Zn and In–Ga–Zn oxides read 0.45 to 0.75, and no oxide of Hf or Zr could be checked. Other temperatures are nearly unchecked, and the cold values can be much lower still, as Si₃N₄'s was at 100 K.", "at_300_k_w_per_m_k": 1.18, "along_x_y_and_z_at_300_k_w_per_m_k": [1.19, 1.17, 1.18], "by_temperature_w_per_m_k": {"100 K": 0.478, "150 K": 0.732, "200 K": 0.928, "250 K": 1.07, "300 K": 1.18, "400 K": 1.32, "500 K": 1.39, "600 K": 1.44}}, "dielectric_response": {"method": "Perturbation theory in r²SCAN+rVV10 by our DFT code, on a shifted 2×2×2 mesh, with the ions' part from the harmonic modes at Γ. One soft mode can dominate that part in a cell.", "known_error": "These weren't themselves checked against measurements. In 356 oxide cells both constants were a median 2% above those of a method in VASP, whose static constant erred by about 25% against measured oxides. That one was 1.6 to 1.8 times too high for five of nine films with much La or Zr, and only 0.4 to 0.6 of the four highest measured constants, those of Nb₂O₅, SrTa₂O₆, LaLuO₃ and a bismuth borate.", "electronic_dielectric_constant": 3.77, "static_dielectric_constant": 15.7, "mean_born_charges_e": {"Al": 2.97, "O": -2.21, "Zr": 4.89}}, "run_times": ["r²SCAN+rVV10 relaxation, perturbation theory with a field and Allen–Feldman sums in our DFT code (103 atoms): 455 s on 16 vCPUs (AMD EPYC)."]}